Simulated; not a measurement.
{"formula": "CaCu4Zn4", "space_group": "I4/m", "property": "relaxed structure and formation energy", "method": {"name": "r²SCAN", "program": "dft", "known_error": "On alloys and other crystals with few anions or none in our tests, it missed measured formation enthalpies by 0.05 eV per atom and volumes by 1.5% on average. Its competing phases and elements may have used any of our builds. Put on one zero, their energies agreed within 0.13 meV per atom in nine of ten, but about one magnetic run in fifty ended in another state."}, "notes": ["A learned potential took the relaxation's first steps, and DFT finished it. No distortion of lower symmetry was looked for, except any that an order of spins or orbitals brings, so the crystal may be unstable against one.", "The hull is built from a list of measured and predicted phases of these elements, in the same method. Most of those were relaxed by a learned potential and then loosely by DFT, which in a few left the potential's cell as it was.", "In our tests the cohesive energies of 22 transition metals missed by 0.4 eV per atom on average, and a compound carries its elements' errors in proportion.", "The states at the Fermi level are averaged over about 0.1 eV.", "The formation energy is relative to fcc Ca, fcc Cu and hcp Zn.", "Our list of phases has no other structure of this formula, so none was compared."], "values": {"formation_energy_eV_per_atom": -0.108, "energy_above_hull_meV_per_atom": 81, "cohesive_energy_eV_per_atom": 2.72, "band_gap_eV": 0.0, "states_at_fermi_level_per_eV_per_atom": 0.37, "unenhanced_sommerfeld_coefficient_mJ_per_K2_per_mol_of_atoms": 0.87, "density_g_per_cm3": 6.31, "volume_Å3_per_atom": 16.24, "magnetic_order": "none", "dimensions_of_bonding": 3, "is_polar": false, "nearest_neighbours_Å": {"Cu–Cu": 2.35, "Cu–Zn": 2.42, "Ca–Zn": 3.28}, "neighbours": {"Ca": "12 Zn (4 at 3.28 and 8 at 3.45 Å) and 4 Cu at 3.35 Å", "Cu": "5 Cu (1 at 2.35 and 4 at 2.72 Å), 5 Zn (3 at 2.42, 1 at 2.48 and 1 at 2.65 Å) and 1 Ca at 3.35 Å", "Zn": "5 Cu (3 at 2.42, 1 at 2.48 and 1 at 2.65 Å), 2 Zn at 2.58 Å and 3 Ca (1 at 3.28 and 2 at 3.45 Å)"}, "lowest_mixture_of_other_formulas": [{"formula": "CaCu2Zn3", "space_group": "P6/mmm", "share_of_atoms": 0.63, "formation_energy_eV_per_atom": -0.239, "structure_is_from": "Alexandria"}, {"formula": "Cu3Zn", "space_group": "Pm-3m", "share_of_atoms": 0.296, "formation_energy_eV_per_atom": -0.076, "structure_is_by_analogy": true}, {"formula": "CaCu2Zn9", "space_group": "I4_1/amd", "share_of_atoms": 0.074, "formation_energy_eV_per_atom": -0.216, "structure_is_from": "Alexandria"}], "energy_above_that_mixture_meV_per_atom": 81}, "structure": {"cell": {"a": 8.247, "c": 4.299}, "sites": [["Ca", "2a", 0, 0, 0], ["Cu", "8h", 0.0957, 0.3948, 0], ["Zn", "8h", 0.2199, 0.6686, 0]], "relaxed_in": "r²SCAN", "before_relaxation": {"source": "a calculated one from the Alexandria database", "space_group": "I4/m", "cell": {"a": 8.303, "c": 4.382}, "sites": [["Ca", "2a", 0, 0, 0], ["Cu", "8h", 0.091, 0.3895, 0], ["Zn", "8h", 0.2287, 0.661, 0]]}}, "notes_on_the_results": {"notes": ["No lower state came from starting with parallel spins."]}, "run_times": {"relaxation_and_ground_state": ["The learned potential PET-MAD, first guess at the structure, which DFT may not use (9 atoms): 14 s on 4 vCPUs (AMD EPYC).", "r²SCAN single point, 5 runs (9 atoms): from 11 s (256 k-points, light settings) to 28 s (648 k-points) on 4 vCPUs (Intel Xeon), summing to 89 s.", "r²SCAN relaxation, 2 runs (9 atoms, 5 steps): 5 s (320 k-points) and 7 s (648 k-points) on 16 vCPUs (AMD EPYC).", "r²SCAN single point with band energies (9 atoms, 320 k-points, bands at 201 k-points): 6 s on 16 vCPUs (AMD EPYC).", "Together these used 12 vCPU-minutes."]}}